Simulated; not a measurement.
{"formula": "SrCaSi", "space_group": "Pnma", "property": "point defect", "of": {"defect": "Si vacancy"}, "method": {"name": "DD-RSH-CAM supercell at one k-point, with the atoms held where r²SCAN left them after a search in PBEsol, and corrected for its size", "program": "VASP 6.6.1, with our DFT code for the band gap and the permittivities, our DFT code for the step to the valence-band top, and pydefect 0.10.1 for the correction", "known_error": "Seven anion vacancies' levels were 0.2 eV from measured ones on average. Any check of this hybrid's levels against measurement, here or in the notes, used r²SCAN's step from the supercell's highest filled level to the valence-band top. None was repeated with the hybrid's own step, which is used here. That step is calculated in our DFT code, and is taken to be the same in VASP."}, "notes": ["Charges from +4 to −2 were calculated, in a supercell of 48 atoms whose images lie 12.2 Å apart. There, at one mean-value k-point, away from Γ, VASP relaxed 14 defect structures with PBEsol, and then, with r²SCAN, the best at each charge that the defect held. A relaxation stops, often at its first step in the second functional, once it is predicted to gain under 4 meV more in the first or 8 meV in the second, and that gain is counted. One that runs out of steps may have up to 50 meV left. The size correction (after Kumagai and Oba) uses a static permittivity of 23 to 26 by axis."], "caution": "Some of these results are doubtful; see the notes after them.", "structure": {"cell": {"a": 8.098, "b": 4.933, "c": 9.097}, "sites": [["Sr", "4c", 0.0222, 0.25, 0.1794], ["Ca", "4c", 0.1475, 0.25, 0.5744], ["Si", "4c", 0.2681, 0.25, 0.895]], "relaxed_in": "r²SCAN", "starting_structure": "a measured one from the Crystallography Open Database"}, "values": {"host_band_gap_eV": 0.81, "stable_charges": [2, 1, 0], "further_charges_may_be_stable": true, "transition_levels": [{"charges": "+2/+1", "above_valence_band_eV": 0.72, "below_conduction_band_eV": 0.09}, {"charges": "+1/0", "above_valence_band_eV": null, "below_conduction_band_eV": null}]}, "ground_state": {"method": "r²SCAN", "program": "our DFT code", "energy_above_hull_meV_per_atom": 0, "magnetic_order": "none"}, "notes_on_the_results": {"notes": ["VASP then ran DD-RSH-CAM on four of the defect's structures and on the perfect cell, with the atoms held. Those are the states that were stable in r²SCAN or might become so, and the hybrid hasn't tested any other charge. The valence-band top is the perfect cell's highest level, moved by DD-RSH-CAM's own step from its k-point to the true top, and the gap of 0.8 eV is DD-RSH-CAM's by our DFT code. The step from the perfect cell's highest filled level to the valence-band top is 0.09 eV, by two DD-RSH-CAM runs in our DFT code on r²SCAN's structures: the perfect supercell at its one k-point, and the crystal's own cell on a k-mesh. Having only one k-point shifts that level, usually downwards through the exact exchange, and counting the step from it cancels that error. DD-RSH-CAM's share of exact exchange falls from 100% at short range to 8% at long range, which is the inverse of the crystal's electronic permittivity, and is half way between at 0.4 Å.", "As the Fermi level rises through the gap, the defect's charge goes from +2 to +1, then 0. (+2/+1) lies 0.72 eV above the valence-band top and 0.09 eV below the conduction-band bottom. (+1/0) isn't settled: at a charge of 0, a further electron may well be held like the one before it, but this method can't show by how much. It isn't known whether the defect can turn negative.", "Counting from the valence-band top, the study from r²SCAN's energies, in HSE06's gap of 0.9 eV, has (+2/+1) at 0.68 eV; (+1/0) not settled. That puts (+2/+1) 0.17 eV below HSE06's conduction-band bottom.", "At a charge of +2, its 4 nearest Ca (at first 3.04 to 3.09 Å away) move about 0.05 Å outwards, and its 5 nearest Sr (at first 3.26 to 3.58 Å away) move about 0.15 Å outwards. At a charge of +1, with one unpaired electron and 67% of the atoms' spin on two Sr and three Ca, its 4 nearest Ca (at first 3.04 to 3.09 Å away) move about 0.05 Å inwards, and its 5 nearest Sr (at first 3.26 to 3.58 Å away) move about 0.15 Å outwards.", "In DD-RSH-CAM some of the charge is in a band at a charge of 0, so that state is left out.", "These further numbers aren't settled. A state at a charge of 0 isn't counted, since some of the charge is in a band. If it is counted, then by DD-RSH-CAM's own states, at +3, +2, +1 and 0, (+1/0) lies 0.16 eV inside the conduction band. The energy of so spread an electron depends on the cell. At its one k-point, the perfect crystal's lowest empty level lies 0.55 eV above the conduction-band bottom, and the electron gains up to 0.14 eV by exchange with itself.", "The remaining notes are on the crystal's structure and ground state.", "At its size, the gap in r²SCAN is typically 20 to 40% too narrow, by our tests, and can be under half the real one."]}, "run_times": {"this_property": ["Our DFT code, r²SCAN DFPT permittivity and Born charges with their ground state (12 atoms, 108 k-points, 500-point k-mesh for the density and further k-points of its own for the field's response): 1.8 min on 16 vCPUs (AMD EPYC).", "Our DFT code, RPA@r²SCAN dielectric matrix at one q-point with its ground state (12 atoms, 2 k-points, 1,516 empty bands, 150 eV screening cutoff): 58 s on 16 vCPUs (AMD EPYC).", "Our DFT code, DD-RSH-CAM single point (12 atoms, 54 k-points): 2.1 min on 16 vCPUs (AMD EPYC).", "Our DFT code, DD-RSH-CAM's screened stand-in single point with band energies (12 atoms, 54 k-points, bands at 3 k-points): 2.8 min on 16 vCPUs (AMD EPYC).", "Our DFT code, r²SCAN single point (12 atoms, 45 k-points): 8 s on 4 vCPUs (AMD EPYC).", "Our DFT code, HSE06 single point with band energies (12 atoms, 54 k-points, bands at 3 k-points): 2.5 min on 16 vCPUs (AMD EPYC).", "Our DFT code, r²SCAN single point with band energies (12 atoms, 54 k-points, bands at 4 k-points): 9 s on 4 vCPUs (AMD EPYC).", "Our DFT code, r²SCAN DFPT Γ-point phonons, permittivity and Born charges with their ground state (12 atoms, 108 k-points, 500-point k-mesh for the density and further k-points of its own for the field's response): 2.3 min on 16 vCPUs (AMD EPYC).", "pydefect, finite-size charge corrections, 18 runs: 2 to 4 s each on 4 vCPUs (AMD EPYC), summing to 43 s.", "Our DFT code, DD-RSH-CAM single point of the perfect supercell for the step to the valence-band top (48 atoms, 1 k-point): 45 s on 16 vCPUs (Intel Xeon).", "Our DFT code, DD-RSH-CAM single point with band edges for the step to the valence-band top (12 atoms, 45 k-points): 34 s on 16 vCPUs (Intel Xeon).", "Its runs, timed or not, include those on the perfect crystal, and the semilocal search for the defect's structures."]}}